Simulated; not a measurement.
{"formula": "RuPd7Pt4", "space_group": "P-3m1", "property": "Mössbauer parameters", "of": {"nucleus": "99Ru"}, "method": {"name": "r²SCAN", "program": "dft", "known_error": "In our tests its isomer shifts missed 11 measured ones by 0.06 mm/s on average, of a range of 1.9."}, "notes": ["The parameters are for atoms at rest. Velocities are for the γ ray of 89.4 keV. The coupling is eQVzz, for the excited level's tabulated quadrupole moment Q of +231 mb (Stone, IAEA, INDC(NDS)-0833, 2021).", "The hyperfine field rests on the calculated magnetic order, leaves out its orbital and dipolar parts, which can be as large, and isn't given as a value. In our tests on two oxides, with parallel spins, it was 0.9 and 2.9 times the measured one.", "The isomer shift is against Ru metal, from the density at the nucleus by a straight line that is fitted to the measured shifts of 11 sites. Four of those are complex ions, which we calculated in salts of our own choice. We haven't compared this nucleus's calculated couplings with measured ones.", "Spin–orbit coupling is left out, which can move the gradients at and beside Pt. In our tests it moved some heavy elements' by next to nothing, and Bi's in Bi₂Se₃ by over half.", "The gradients are those of the magnetic state, whose order, uneven filling of the orbitals or slight distortion can give a site a gradient or an asymmetry that the structure's symmetry forbids."], "caution": "Some of these results are doubtful; see the notes after them.", "values": {"sites": {"Ru": {"isomer_shift_mm_per_s": -0.12, "quadrupole_coupling_mm_per_s": 0.2, "Vzz_1e21_V_per_m2": 2.58, "asymmetry": 0, "Vzz_axis": "along c", "contact_hyperfine_field_T": null}}}, "structure": {"cell": {"a": 2.751, "c": 27.285}, "sites": [["Ru", "1a", 0, 0, 0], ["Pd", "1b", 0, 0, 0.5], ["Pd", "2c", 0, 0, 0.2487], ["Pd", "2d", "1/3", "2/3", 0.079], ["Pd", "2d", "1/3", "2/3", 0.3317], ["Pt", "2d", "1/3", "2/3", 0.584], ["Pt", "2d", "1/3", "2/3", 0.836]], "relaxed_in": "r²SCAN", "starting_structure": "a calculated one from the Alexandria database"}, "ground_state": {"method": "r²SCAN", "program": "dft", "energy_above_hull_meV_per_atom": 35, "magnetic_order": "ferromagnetic", "kind_of_order_is_decided_in_this_method": false}, "notes_on_the_results": {"notes": ["At Ru, a coarser mesh of k-points changes the quadrupole coupling by 0.03 mm/s.", "At Ru the calculation gives a contact hyperfine field of +2.5 T, counted as positive along the crystal's net spin moment.", "By Löwdin's projections, Ru's d orbitals hold 7.16 electrons, and dxy + dx²−y² − (dxz + dyz)/2 − dz² is +0.09, with z along the axis of Vzz. These counts move charge from anions to cations, so they compare only between sites with like neighbours, and to about 0.03 electron. A positive imbalance makes Vzz more positive, but uneven p orbitals, which aren't counted, often outweigh it.", "The remaining notes are on the crystal's structure and ground state.", "The magnetic order is undecided, since the lowest states are too close to rank with confidence. DFT often gives a metal weak moments that the real one lacks, so this one's may not be real.", "Spin–orbit coupling takes the ground state's largest spin moment from 0.36 to 0.21 μB."]}, "run_times": {"this_property": ["r²SCAN single point with electric field gradients, 2 runs (12 atoms, spin-polarised): 34 s (648 k-points) and 1.7 min (1,152 k-points) on 16 vCPUs.", "r²SCAN single point (12 atoms, 648 k-points, spin-polarised): 68 s on 16 vCPUs (Intel Xeon).", "Together these used 54 vCPU-minutes."]}}